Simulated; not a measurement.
{"formula": "Mg2In3CrS8", "space_group": "R-3m", "property": "refractive index and optical absorption", "method": {"name": "r²SCAN by independent particles, moved to HSE06's gap, without excitons, local fields, phonons or spin–orbit coupling", "program": "dft", "known_error": "We have no test on magnets, and in our tests on 54 other crystals with direct gaps over 1.2 eV, it missed the refractive index measured below the gap by 3% on average."}, "notes": ["In a magnet one shift for all transitions is crude, and those within an ion's own shell, which colour many such crystals, are missing.", "Spin–orbit coupling, which is left out, may change the gap and this spectrum.", "HSE06 can open a false gap in a magnetic chalcogenide, pnictide or intermetallic compound of V, Cr, Fe, Co or Ni that is really a metal, or make a real gap far too wide: in one of our tests three times the measured one.", "The onsets share the error of HSE06's gap. In our tests on 44 magnetic insulators of 3d metals, HSE06 missed the measured gap, mostly an edge of absorption, by 0.7 eV on average, and was usually too wide.", "The remaining notes are on the crystal's structure and ground state.", "r²SCAN can choose the wrong magnetic order, or give one to a crystal that really has none."], "caution": "The crystal's structure or ground state is in some doubt; see the notes after the results.", "structure": {"cell": {"a": 7.549, "c": 18.365}, "sites": [["Mg", "6c", 0, 0, 0.3749], ["In", "9d", 0.5, 0, 0.5], ["Cr", "3a", 0, 0, 0], ["S", "6c", 0, 0, 0.2427], ["S", "18h", 0.1518, 0.8482, 0.08]], "relaxed_in": "r²SCAN", "starting_structure": "a calculated one from the Materials Project"}, "values": {"refractive_index_at_long_wavelengths": 2.43, "electronic_permittivity": 5.89, "refractive_index_at_589_nm": 2.58, "refractive_index_at_589_nm_by_polarisation": {"across c": 2.56, "along c": 2.62}, "birefringence_at_long_wavelengths": 0.046, "birefringence_at_589_nm": 0.06, "abbe_number": null, "onset_of_direct_absorption_at_1_per_μm_eV": 2.91, "onset_above_band_gap_eV": 0.33, "onset_of_direct_absorption_at_10_per_μm_eV": 3.4, "direct_absorption_at_589_nm_per_μm": 0, "efficiency_of_an_ideal_solar_cell_0.5_μm_thick_by_direct_absorption_percent": 5.5}, "ground_state": {"method": "r²SCAN", "program": "dft", "energy_above_hull_meV_per_atom": 18, "magnetic_order": "antiferromagnetic"}, "notes_on_the_results": {"notes": ["Every transition is moved up by 0.64 eV, which makes the least direct gap 2.60 eV, as in HSE06. The band gap in HSE06 is 2.58 eV, and without phonons nothing is absorbed between the two.", "The transition across r²SCAN's least direct gap is forbidden or nearly so: its Kane energy 2|p|²/m is under 0.01 eV. The first transition at that point whose mean Kane energy is 1 eV or more lies 1.07 eV higher.", "Direct absorption that is under 1 per μm, but can still matter in a thick piece, begins at the least direct gap of 2.60 eV.", "Some polarisation reaches 1 per μm at 2.90 eV, and at 3.05 eV all of them do, a spread of 0.15 eV. By axis, it is first reached at 2.90 eV across c and 3.05 eV along c.", "Up to 10 eV, the mean ε₂, smoothed, has peaks of 7.0 at 4.9 eV and 9.3 at 6.9 eV.", "The mean index rises by 0.1384 from 656 to 486 nm, for an Abbe number of 11.4, which doesn't count, since the crystal absorbs at or near those wavelengths.", "Sunlight (AM1.5G) offers 5.3 mA/cm² above the band gap of 2.58 eV, of which a film 500 nm thick on a mirror, with no reflection at its front, absorbs 2.7. With only the radiative loss of a perfect absorber with that gap, a film's efficiency would be 5.5%.", "The remaining notes are on the crystal's structure and ground state.", "Without a U, the gap in r²SCAN of a compound with moments on an open d shell can be several times too narrow."]}, "run_times": {"this_property": ["HSE06 single point with band energies (28 atoms, 16 k-points, bands at 2 k-points, spin-polarised): 94 s on 16 vCPUs (AMD EPYC).", "r²SCAN single point with independent-particle optics, 2 runs (28 atoms, 64 k-points, spin-polarised): 35 s (1 k-point for the optics, 56 empty bands) and 84 min (124 empty bands) on 16 vCPUs (AMD EPYC).", "Together these used 23 vCPU-hours."]}}